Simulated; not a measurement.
{"formula": "MgCo6P4", "space_group": "P-6m2", "property": "phonon spectrum", "method": {"name": "harmonic phonons by finite displacements in r²SCAN", "program": "The DFT code for the forces and phonopy 4.13 for the interpolation, with our own scripts for the force constants and sums", "known_error": "In our tests on crystals that r²SCAN makes magnetic metals, the highest optical frequency at Γ, without any longitudinal shift, was typically 4% from the measured one and at worst 19% (12 crystals), but it gave a stable ferromagnet (hcp Co) a large imaginary mode in two programs."}, "notes": ["The force constants are from frozen waves at 6 distinct wavevectors, on a superlattice that is at least 13 Å across.", "The electrons are smeared by 0.15 eV, which weakens any anomaly that comes from the Fermi surface.", "The sums over the modes are given whether or not the crystal survives to each temperature, and leave out anharmonicity, thermal expansion, the electrons' part and the spins' part.", "The k-points can move a metal's low modes far: in our tests a denser mesh raised one by half in one metal, and made a large imaginary one real in another.", "The spectrum is that of this magnetic state, and weak moments that the real metal lacks could hide an instability.", "An instability that the Fermi surface causes between the calculated wavevectors could be missed, as could a weak one to a uniform strain.", "The Debye temperature is that of a Debye spectrum with the same mean frequency, and can lie far from the usual one, which rests on the sound waves.", "The dispersion's lines are in the reciprocal axes of the conventional cell, and run from Γ up to the wave that doubles the primitive cell. A point with * is interpolated, which is least sure for the lowest branches, and can make a real mode imaginary."], "caution": "Some of these results are doubtful; see the notes after them.", "values": {"has_imaginary_modes": false, "highest_frequency_cm-1": 462, "optical_frequencies_at_gamma_cm-1": [121, 166, 166, 193, 193, 199, 199, 219, 223, 223, 228, 245, 250, 250, 274, 274, 292, 307, 322, 322, 348, 348, 369, 373, 373, 384, 421, 423, 454, 454], "frequencies_at_zone_boundary_cm-1": {"M": [84, 103, 125, 132, 155, 160, 171, 196, 202, 206, 215, 220, 235, 236, 237, 242, 265, 269, 275, 289, 300, 316, 321, 339, 340, 354, 375, 383, 396, 421, 423, 447, 451], "L": [128, 131, 160, 172, 184, 191, 196, 203, 209, 213, 217, 217, 232, 240, 244, 248, 249, 264, 265, 286, 295, 325, 344, 365, 367, 373, 375, 378, 408, 421, 423, 432, 459], "A": [141, 141, 156, 166, 166, 184, 184, 206, 206, 210, 210, 211, 230, 230, 254, 254, 257, 257, 261, 280, 305, 321, 321, 371, 371, 380, 380, 387, 396, 420, 432, 432, 462]}, "dispersion_cm-1": {"(ζ, 0, 0)": {"ζ = 0": [0, 0, 0, 121, 166, 166, 193, 193, 199, 199, 219, 223, 223, 228, 245, 250, 250, 274, 274, 292, 307, 322, 322, 348, 348, 369, 373, 373, 384, 421, 423, 454, 454], "ζ = 1/4*": [53, 61, 105, 128, 152, 160, 180, 195, 200, 209, 214, 219, 229, 236, 241, 241, 261, 271, 280, 293, 295, 322, 329, 334, 345, 363, 374, 378, 390, 421, 423, 450, 453], "ζ = 1/2": [84, 103, 125, 132, 155, 160, 171, 196, 202, 206, 215, 220, 235, 236, 237, 242, 265, 269, 275, 289, 300, 316, 321, 339, 340, 354, 375, 383, 396, 421, 423, 447, 451]}, "(ζ, ζ, 0)": {"ζ = 0": [0, 0, 0, 121, 166, 166, 193, 193, 199, 199, 219, 223, 223, 228, 245, 250, 250, 274, 274, 292, 307, 322, 322, 348, 348, 369, 373, 373, 384, 421, 423, 454, 454], "ζ = 1/3*": [89, 131, 133, 138, 141, 141, 175, 193, 198, 218, 224, 232, 232, 233, 235, 243, 253, 255, 286, 290, 296, 313, 321, 339, 346, 347, 381, 384, 391, 421, 424, 445, 451], "ζ = 1/2": [84, 103, 125, 132, 155, 160, 171, 196, 202, 206, 215, 220, 235, 236, 237, 242, 265, 269, 275, 289, 300, 316, 321, 339, 340, 354, 375, 383, 396, 421, 423, 447, 451]}, "(0, 0, ζ)": {"ζ = 0": [0, 0, 0, 121, 166, 166, 193, 193, 199, 199, 219, 223, 223, 228, 245, 250, 250, 274, 274, 292, 307, 322, 322, 348, 348, 369, 373, 373, 384, 421, 423, 454, 454], "ζ = 1/4": [90, 90, 143, 152, 173, 173, 184, 184, 199, 199, 219, 219, 222, 232, 240, 254, 254, 259, 259, 286, 311, 337, 337, 352, 352, 361, 372, 372, 401, 420, 442, 442, 445], "ζ = 1/2": [141, 141, 156, 166, 166, 184, 184, 206, 206, 210, 210, 211, 230, 230, 254, 254, 257, 257, 261, 280, 305, 321, 321, 371, 371, 380, 380, 387, 396, 420, 432, 432, 462]}}, "density_of_states": {"bin_width_cm-1": 25, "percent_of_modes": [0, 0, 1, 1, 2, 7, 6, 7, 12, 12, 9, 6, 2, 7, 9, 6, 6, 5, 3]}, "mean_frequency_cm-1": 274, "mean_frequency_by_element_cm-1": {"Mg": 236, "Co": 230, "P": 349}, "debye_temperature_of_the_mean_frequency_K": 525, "widest_gap_cm-1": 9, "branch_groups": [{"branches": 29, "range_cm-1": [0, 409], "kinetic_energy_percent": {"Co": 60, "P": 30, "Mg": 10}}, {"branches": 4, "range_cm-1": [418, 462], "kinetic_energy_percent": {"P": 83, "Co": 17}}], "zero_point_energy_meV_per_atom": 50.9, "vibrational_free_energy_meV_per_atom": {"50 K": 51, "100 K": 50, "200 K": 40, "298 K": 22, "600 K": -74, "1000 K": -258}, "vibrational_entropy_J_per_K_mol_atoms": {"50 K": 0.7, "100 K": 4.3, "200 K": 13.8, "298 K": 21.7, "600 K": 37.8, "1000 K": 50.2}, "isochoric_heat_capacity_J_per_K_mol_atoms": {"50 K": 2.2, "100 K": 9.1, "200 K": 18.0, "298 K": 21.4, "600 K": 24.0, "1000 K": 24.6}, "isochoric_specific_heat_at_298_K_J_per_g_K": 0.468, "mean_on_site_force_constant_N_per_m": {"Mg": 86, "Co": 204, "P": 236}, "rms_displacement_along_one_axis_at_298_K_Å": {"Mg": 0.086, "Co": 0.062, "P": 0.06}, "rms_displacement_along_one_axis_at_0_K_Å": {"Mg": 0.056, "Co": 0.038, "P": 0.042}, "rms_displacement_by_axis_at_298_K_Å": {"Mg": {"c": 0.079, "perpendicular to c": 0.089}, "Co": {"c": 0.066, "perpendicular to c": 0.06}, "P": {"c": 0.06, "perpendicular to c": 0.06}}}, "structure": {"cell": {"a": 6.501, "c": 3.355}, "sites": [["Mg", "1a", 0, 0, 0], ["Co", "3j", 0.5353, 0.4647, 0], ["Co", "3k", 0.1995, 0.8005, 0.5], ["P", "1c", "1/3", "2/3", 0], ["P", "3k", 0.8148, 0.1852, 0.5]], "relaxed_in": "r²SCAN", "starting_structure": "a measured one from the Crystallography Open Database"}, "ground_state": {"method": "r²SCAN", "program": "dft", "energy_above_hull_meV_per_atom": 0, "magnetic_order": "ferromagnetic", "kind_of_order_is_decided_in_this_method": false}, "notes_on_the_results": {"notes": ["Those differ slightly, which adds to the error of any difference between the runs, and can by itself fail a check.", "The zone's boundary is listed only where a wave doubles the cell. The softest mode there has 85% of its kinetic energy on Co and 14% on P, and moves the atoms mostly along c.", "The forces are those of its calculated ferromagnetic order at 0 K.", "The remaining notes are on the crystal's structure and ground state.", "The magnetic order is undecided, since the lowest states are too close to rank with confidence. DFT often gives a metal weak moments that the real one lacks, so this one's may not be real."]}, "run_times": {"this_property": ["r²SCAN single point, 37 runs (spin-polarised): from 23 s (11 atoms, 1,024 k-points) to 4.3 min (22 atoms, 8×8×8 k-mesh) on 16 vCPUs, summing to 1.7 h.", "r²SCAN single point, 14 runs (44 atoms, 256 k-points, spin-polarised): 81 min to 2.2 h each on 16 vCPUs, summing to 27 h.", "phonopy, phonon spectrum and thermal properties from given force constants (11 atoms): 2 s on 4 vCPUs (AMD EPYC).", "phonopy, phonon density of states from given force constants (11 atoms): 2 s on 4 vCPUs (AMD EPYC).", "phonopy, phonon dispersion from given force constants (11 atoms): 1 s on 4 vCPUs (AMD EPYC).", "Together these used 453 vCPU-hours."]}}